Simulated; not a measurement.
{"formula": "BaRuV2O8", "space_group": "P-3", "property": "refractive index and optical absorption", "method": {"name": "r²SCAN by independent particles, moved to HSE06's gap, without excitons, local fields, phonons or spin–orbit coupling", "program": "dft", "known_error": "We have no test on magnets, and in our tests on 54 other crystals with direct gaps over 1.2 eV, it missed the refractive index measured below the gap by 3% on average."}, "notes": ["The onsets share the error of HSE06's gap. In our one test on a magnet of a 4d or 5d metal HSE06's gap was about 2 eV wider than the measured one, and in 44 magnetic insulators of 3d metals it missed by 0.7 eV on average.", "The remaining notes are on the crystal's structure and ground state.", "r²SCAN can choose the wrong magnetic order, or give one to a crystal that really has none."], "caution": "Some of these results are doubtful; see the notes after them.", "values": {"refractive_index_at_long_wavelengths": 2.25, "electronic_permittivity": 5.06, "refractive_index_at_589_nm": 1.74, "refractive_index_at_589_nm_by_polarisation": {"across c": 0.96, "along c": 2.25}, "birefringence_at_long_wavelengths": 0.189, "birefringence_at_589_nm": 1.6, "abbe_number": null, "onset_of_direct_absorption_at_1_per_μm_eV": 1.92, "onset_above_band_gap_eV": 0.1, "onset_of_direct_absorption_at_10_per_μm_eV": 1.95, "direct_absorption_at_589_nm_per_μm": 17, "efficiency_of_an_ideal_solar_cell_0.5_μm_thick_by_direct_absorption_percent": 15.2}, "structure": {"cell": {"a": 5.33, "c": 7.288}, "sites": [["Ba", "1a", 0, 0, 0], ["Ru", "1b", 0, 0, 0.5], ["V", "2d", "1/3", "2/3", 0.2681], ["O", "2d", "1/3", "2/3", 0.0416], ["O", "6g", 0.0772, 0.32, 0.335]], "relaxed_in": "r²SCAN", "starting_structure": "a calculated one from the Alexandria database"}, "ground_state": {"method": "r²SCAN", "program": "dft", "energy_above_hull_meV_per_atom": 39, "magnetic_order": "antiferromagnetic"}, "notes_on_the_results": {"notes": ["Every transition is moved up by 1.37 eV, which makes the least direct gap 1.92 eV, as in HSE06. The band gap in HSE06 is 1.82 eV, and without phonons nothing is absorbed between the two.", "The transition across r²SCAN's least direct gap is forbidden or nearly so: its Kane energy 2|p|²/m is under 0.01 eV. No transition at that point up to 3.0 eV higher has a mean Kane energy of 1 eV. But absorption is strong just above that gap, so the transition across the least direct gap doesn't describe the edge.", "The polarisations' onsets lie close together: their spread, from where one reaches 1 per μm to where all do, is 0.01 eV.", "Up to 9 eV, the mean ε₂, smoothed by 0.1 eV, has 6 peaks, of which the lowest in energy and the most prominent are 3.1 at 2.0 eV, 1.9 at 3.2 eV, 4.7 at 4.3 eV and 4.9 at 6.4 eV.", "Light of 589 nm lies above the direct gap, so the index there is the real part of a complex one, which we haven't tested and which can change fast with the wavelength. The mean index doesn't rise from 656 nm to 486, where it is 2.79 and 2.37, so it has no Abbe number.", "The mean indices, the absorption, its onsets and the efficiency are from n and k averaged over the three principal polarisations, whose permittivities are the eigenvalues of the complex tensor. The electronic permittivity is the mean of those eigenvalues in the static limit, and so needn't be the mean index squared. At 589 nm the three polarisations have indices of 0.69, 2.24 and 2.28, and coefficients 4πk/λ of 49, 0.61 and 0.79 per μm. The calculated state has less symmetry than the space group, so the principal polarisations aren't those that the space group singles out, and this spectrum is that of one domain. A figure across c is from ε averaged over that plane. Where the polarisations differ much, a real film or powder can be far from their mean, depending on its grains' size and orientation. For the first polarisation, ε₁ is negative, and a flat face would reflect 66% of the light, so the coefficient says how fast light dies away inside the crystal, and not how much of a beam is absorbed. Strong transitions at lower photon energies push at least one polarisation's ε₁ near or below zero there. Local fields and those transitions' lifetimes would move and weaken that resonance, so the values at this wavelength are only rough.", "Sunlight (AM1.5G) offers 19.0 mA/cm² above the band gap of 1.82 eV, of which a film 500 nm thick on a mirror, with no reflection at its front, absorbs 10.9 by direct transitions. With only the radiative loss of a perfect absorber with that gap, a film's efficiency would be 15.2%. That is as uncertain as the absorption near the edge.", "The shift exceeds the gap that it corrects, so the strength of the absorption near the edge is uncertain. Where that absorption is strong, the index is uncertain too, even at long wavelengths. In a magnet one shift for all transitions is crude, and those within an ion's own shell, which colour many such crystals, are missing. Its magnetic order, with its orbitals, has less symmetry than the given structure, and so adds to any difference between polarisations. Domains, or warmth, would average that part out.", "The order of its spins splits polarisations that the given structure makes alike, so the spread of the onsets is unsure, and the birefringence may owe something to that order.", "HSE06 can hold up moments and open a false gap in a compound of a 4d or 5d metal that is really a metal, as many ruthenates and molybdates are.", "The remaining notes are on the crystal's structure and ground state.", "In its magnetic order, a distortion strains the crystal by up to 0.8% and shifts atoms by up to 0.07 Å, which is averaged out in the structure that is given.", "Without a U, the gap in r²SCAN of a compound with moments on an open d shell can be several times too narrow.", "The ground state leaves out spin–orbit coupling, which is strong on Ru, and can change or remove the moments, and with them the order and any gap."]}, "run_times": {"this_property": ["HSE06 single point with band energies (24 atoms, 24 k-points, bands at 6 k-points, spin-polarised): 1.7 min on 16 vCPUs (AMD EPYC).", "r²SCAN single point with independent-particle optics (24 atoms, 324 k-points, 216 bands, k·p interpolation between the k-points, spin-polarised): 4.5 min on 16 vCPUs (AMD EPYC).", "r²SCAN single point with independent-particle optics (24 atoms, 324 k-points, 1 k-point for the optics, 72 empty bands, spin-polarised): 4.8 min on 16 vCPUs (AMD EPYC).", "Together these used 2.9 vCPU-hours."]}}